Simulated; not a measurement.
{"formula": "CdS", "space_group": "P6_3mc", "property": "point defect", "of": {"defect": "Li on Cd's site", "site": ["Cd", "2b", "1/3", "2/3", 0.2502]}, "method": {"name": "r²SCAN+rVV10 supercell at one k-point, searched from several starting structures in PBEsol, corrected for its size, and set against HSE06's band edges", "program": "VASP 6.6.1, with our DFT code for the band edges and the permittivity, and pydefect 0.10.1 for the correction", "known_error": "Twenty-four acceptors' levels were 0.26 eV from measured ones on average, and mostly too deep; formation energies were 0.5 eV off for Schottky and Frenkel pairs, nearly all in halides, and a like calculation of neutral oxygen vacancies was 0.8 eV off."}, "notes": ["Charges from +1 to −1 were calculated, in a supercell of 56 atoms whose images lie 11.0 Å apart. There, at one mean-value k-point, away from Γ, VASP relaxed eleven defect structures with PBEsol, and then, with r²SCAN+rVV10, the best at each charge that the defect held. A relaxation stops, often at its first step in the second functional, once it is predicted to gain under 4 meV more in the first or 8 meV in the second, and that gain is counted. One that runs out of steps may have up to 50 meV left. The size correction (after Kumagai and Oba) uses a static permittivity of 8.7 to 9.0 by axis. Of two sites it is on the one that is lowest at a charge of −1, by 0.00 eV in PBEsol. Its other charges were started only there, and on another site its levels may differ.", "This Li has no valence electron left to give once the defect's charge is −1, so at +1 the further holes are on the host's atoms. Only the nearest neighbours are listed, so longer bonds may be left out.", "The remaining notes are on the crystal's structure and ground state.", "A crystal with this formula and space group has been made, but this one began from another, predicted structure, and needn't have the same arrangement of atoms.", "The gap in r²SCAN+rVV10 is typically 20 to 30% too narrow, by our tests."], "caution": "Some of these results are doubtful; see the notes after them.", "structure": {"cell": {"a": 4.141, "c": 13.489}, "sites": [["Cd", "2a", 0, 0, 0], ["Cd", "2b", "1/3", "2/3", 0.2502], ["S", "2a", 0, 0, 0.188], ["S", "2b", "1/3", "2/3", 0.4382]], "relaxed_in": "r²SCAN+rVV10", "starting_structure": "a calculated one from the Alexandria database"}, "values": {"host_band_gap_eV": 2.18, "stable_charges": [1, -1], "further_charges_may_be_stable": true, "transition_levels": [{"charges": "+1/-1", "above_valence_band_eV": 0.22, "below_conduction_band_eV": 1.96}], "formation_energy_with_fermi_level_at_valence_band_top_eV": {"+1": 1.07, "-1": 1.52}, "formation_energy_with_fermi_level_in_mid_gap_eV": 0.43, "growth_for_these_energies": {"favours_the_defect": "most", "chemical_potentials_from_elements_at_0_K_eV": {"Li": -2.27, "Cd": -1.57}, "in_equilibrium_with": ["elemental S", "solid Li₂S from the Materials Project"]}}, "ground_state": {"method": "r²SCAN+rVV10", "program": "our DFT code", "energy_above_hull_meV_per_atom": 0, "magnetic_order": "none"}, "notes_on_the_results": {"notes": ["Aligned by the mean electrostatic potential, HSE06's valence-band top lies 0.37 eV below r²SCAN+rVV10's, and its conduction-band bottom 0.26 eV above r²SCAN+rVV10's, whose gap is 1.55 eV with the supercell's settings. Unless it is said below, a deep level stays put while those edges move, so its depth changes by that edge's shift.", "The level (+1/−1) takes more than one electron at once, but there the charge 0 lies 0.05 eV higher with its hole self-trapped (and its self-interaction taken out), so near that a negative U isn't shown.", "At a charge of −1, it has 4 S at 2.44 Å, where Cd had 4 S at 2.53 Å. At a charge of +1, it has 4 S at 2.30 to 2.42 Å, where Cd had 4 S at 2.53 Å, and lies 0.4 Å off the site, and 2 S atoms have moved 1.0 to 1.1 Å off their sites, and two S have formed a bond of 2.11 Å.", "The following capture's numbers are only for information, and aren't settled, since one of its two states is never stable. At a charge of 0 the defect can capture an electron from the conduction-band bottom, which frees 2.01 eV. The atoms then move, by 3.8 amu^½ Å in mass-weighted distance, and give 0.55 eV to phonons, so the emission peaks at 1.45 eV. Of that relaxation, 0.13 eV is the correction for the cell's size, mostly for the ions' polarisation beyond it. The motion and its forces are only those within the cell. By the forces that set off that motion, the phonons' mean energy is 24 meV, and so the Huang–Rhys factor is 23. That makes the band 0.27 eV wide at half its height in the cold, and 0.41 eV at 300 K. The two states' parabolas cross 0.96 eV up, which is the classical barrier to capture without light. Any error in HSE06's gap passes into these energies. This capture is at the level (0/−1), 0.18 eV above the valence-band top and 2.01 eV below the conduction-band bottom. That isn't among the levels above, since the state at a charge of 0 misses being stable by 0.05 eV where it comes nearest. In that state the hole traps itself. 37% of its orbital is on one S, with 22% in all on three more S nearby. The first S's bond to Li, of 2.44 Å, lengthens by 0.20 Å, and its 3 bonds to Cd, of 2.50 Å, lengthen by between 0.09 and 0.26 Å.", "With the Fermi level at the valence-band top, the formation energy is 1.34 eV at a charge of 0. By these runs that charge is never stable.", "With the Fermi level less than 0.67 eV below the conduction-band bottom its energy is below zero, so it would form until it had pushed the Fermi level back."]}, "run_times": {"this_property": ["Our DFT code, r²SCAN single point, 2 runs (8 atoms): 5 s (72 k-points) and 13 s (243 k-points) on 4 vCPUs (AMD EPYC).", "Our DFT code, r²SCAN single point with band energies, 3 runs (8 atoms): from 8 s (72 k-points, bands at 46 k-points) to 10 s (147 k-points, bands at 4 k-points) on 4 vCPUs (AMD EPYC), summing to 27 s.", "Our DFT code, HSE06 single point (8 atoms, 72 k-points): 27 s on 16 vCPUs (AMD EPYC).", "Our DFT code, r²SCAN DFPT Γ-point phonons, permittivity and Born charges with their ground state (8 atoms, 98 k-points, 300-point k-mesh for the density and further k-points of its own for the field's response): 65 s on 16 vCPUs (AMD EPYC).", "pydefect, finite-size charge corrections, 14 runs: 2 to 4 s each on 4 vCPUs, summing to 32 s.", "Its runs, timed or not, include those on the perfect crystal, and any on an element, but not those behind its hull of competing phases."]}}